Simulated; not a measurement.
{"material": "amorphous Hf₇₉Ta₁₆La₅ oxide", "family": "amorphous high-κ oxides", "design": {"base": "Hf", "second": "La", "second_percent": 5, "third": "Ta", "third_percent": 16, "fourth": null, "fourth_percent": 0, "nitrogen": 0}, "nominal_atomic_percent": {"Hf": 25.86, "La": 1.64, "O": 67.27, "Ta": 5.24}, "method": "One cell of this glass, which learned potentials quenched from the melt and DFT then relaxed. One cell's values scatter about the glass's. Springs kept the hot anions from pairing. So fast a quench leaves more disorder than a real glass has, and the composition may really crystallise or unmix. VASP then calculated the cells in r²SCAN+rVV10 at one k-point, without spin. A cell counts as relaxed if no force is over 0.15 eV/Å. A learned potential proposes how the ions follow a strain or a field, and directions in which it slides are pinned. That can leave one cell's modulus a fifth too high. The moduli are Voigt's averages, an upper bound. Neighbours are counted within 1.32 times the cation's usual distance to its three nearest anions, and their means are over the cations. The mean bond length averages each kind of bond's median. The formation energy is from the elements' crystals and molecules, whose runs had their own cutoff and k-meshes, with no correction. The electrons' responses are plain r²SCAN's. The spectrum is of independent electrons on a finer mesh, with the empty bands raised by HSE06's shift. Tauc's line is fitted where α is 30,000 to 200,000 per cm, and no gap is given where it ends well below the cells' lowest transitions. The index is at 633 nm, from ε∞ in a finite field, with that spectrum's dispersion.", "check_against_measurements": {"summary": "Against measurements on dense films and bulk glasses of oxides and oxynitrides, this method's mean error, and its root-mean-square error in a change, were: density 1% low and 5% (45 cases); Young's modulus 18% low and 21% (29 cases); index 1% high and 3% (34 cases); dielectric constant κ 3% low and 37% (76 cases); Tauc gap 13% low and 23% (31 cases, and 1 with no value). Over amorphous materials of all sorts, they were 1% high and 2% for 50 bond lengths, and 1% high and 13% for 53 coordination numbers. No formation energy or thermal conductivity was compared.", "properties": {"density": {"bar": "met", "least_change_taken_as_resolved": "12%"}, "Young's modulus": {"bar": "missed, with an error in a change of 21% (23% among films), against a bar of 11% and 64% for predicting no change", "least_change_taken_as_resolved": "26%"}, "refractive index": {"bar": "missed, with an error in a change of 4.1% among films, against a bar of 3.5% and 19% for predicting no change", "least_change_taken_as_resolved": "7%"}, "dielectric constant κ": {"bar": "missed, with an error in a change of 37% (45% among films), against a bar of 15% and 90% for predicting no change", "least_change_taken_as_resolved": "57%"}, "Tauc gap": {"bar": "missed, with an error in a change of 23%, against a bar of 9% and 39% for predicting no change", "least_change_taken_as_resolved": "26%"}, "mean bond length": {"bar": "missed, with an error in a change of 2.7% among films, against a bar of 2% and 22% for predicting no change", "least_change_taken_as_resolved": "4%"}, "mean coordination number": {"bar": "missed, with an error in a change of 13% (15% among films), against a bar of 10% and 69% for predicting no change", "least_change_taken_as_resolved": "17%"}}}, "atoms_in_the_cell": {"Hf": 26, "La": 3, "O": 69, "Ta": 5}, "density_g_per_cm3": 8.892, "youngs_modulus_gpa": 139.553, "mean_coordination": 6.294, "mean_bond_length_angstrom": 2.123, "formation_energy_ev_per_atom": -3.634, "static_dielectric_constant": 18.444, "refractive_index": 2.089, "tauc_gap_ev": 5.355, "bulk_modulus_gpa": 118.43, "shear_modulus_gpa": 53.526, "electronic_dielectric_constant": 4.232, "hse06_gap_between_levels_at_gamma_ev": 5.085, "failures": [], "structure_from_the_learned_potential": {"cubic_cell_side_angstrom": 11.033, "positions_angstrom": {"Hf": [[6.552, 10.999, 2.764], [4.805, 10.029, 0.234], [0.413, 6.61, 10.404], [8.377, 1.294, 0.693], [1.218, 7.461, 3.796], [7.191, 2.735, 8.914], [9.274, 2.843, 5.442], [3.923, 3.789, 9.571], [3.489, 2.381, 2.0], [2.495, 6.533, 7.263], [4.452, 1.599, 4.966], [6.716, 3.646, 2.829], [10.503, 9.535, 6.495], [9.866, 9.293, 1.663], [5.704, 6.478, 9.45], [9.545, 5.771, 7.51], [2.455, 9.339, 8.968], [6.743, 7.192, 1.361], [1.683, 0.068, 0.545], [0.616, 3.486, 0.643], [8.624, 4.635, 0.024], [2.68, 9.706, 5.562], [1.021, 3.61, 7.826], [4.614, 7.877, 3.583], [0.817, 0.595, 3.673], [5.471, 8.203, 6.693]], "La": [[5.666, 4.75, 6.3], [8.71, 6.45, 4.222], [8.423, 8.647, 9.628]], "O": [[8.704, 1.462, 9.582], [7.416, 1.876, 2.441], [4.85, 2.501, 6.807], [0.632, 5.683, 7.494], [6.414, 0.574, 4.864], [2.623, 0.498, 4.504], [9.738, 6.768, 9.246], [8.382, 4.001, 4.127], [6.536, 0.134, 0.637], [4.884, 1.21, 2.954], [3.243, 2.928, 4.002], [7.341, 6.19, 10.621], [4.564, 6.541, 7.753], [5.753, 3.323, 4.499], [1.959, 4.185, 2.334], [1.329, 9.884, 7.259], [1.885, 7.432, 9.092], [7.967, 5.645, 6.291], [2.85, 4.619, 8.135], [8.208, 8.434, 0.899], [2.854, 9.392, 0.045], [9.699, 2.879, 0.95], [4.802, 6.744, 1.812], [3.908, 0.199, 6.556], [10.55, 1.881, 4.286], [10.385, 7.928, 3.118], [0.02, 1.774, 7.989], [0.598, 10.34, 2.068], [8.535, 10.665, 2.487], [2.824, 2.114, 8.643], [10.787, 8.27, 0.151], [5.873, 4.467, 8.761], [0.503, 5.579, 4.261], [8.606, 4.307, 9.023], [3.519, 8.645, 7.277], [9.798, 10.136, 8.353], [2.74, 8.798, 3.585], [0.527, 9.928, 4.79], [5.686, 8.239, 10.692], [9.201, 0.106, 5.973], [2.885, 3.515, 0.27], [5.227, 2.215, 9.601], [1.52, 1.681, 2.014], [1.466, 3.341, 5.839], [3.186, 5.351, 5.664], [7.809, 2.354, 6.785], [4.228, 10.478, 9.21], [9.801, 7.683, 6.428], [1.011, 10.503, 9.726], [3.59, 0.722, 0.718], [0.688, 4.256, 9.808], [1.693, 7.705, 5.709], [7.323, 3.05, 11.01], [4.252, 5.561, 10.615], [6.815, 7.62, 8.224], [2.953, 6.273, 3.297], [6.469, 0.711, 8.105], [5.405, 6.87, 5.22], [4.705, 9.295, 5.068], [0.595, 1.641, 10.68], [10.441, 5.299, 0.67], [6.923, 7.649, 3.301], [4.827, 3.973, 1.931], [10.155, 3.95, 6.763], [7.592, 5.324, 1.931], [1.944, 6.368, 0.717], [7.046, 9.517, 6.576], [9.639, 10.795, 0.083], [5.281, 9.439, 2.197]], "Ta": [[2.062, 4.449, 4.474], [10.482, 0.668, 9.334], [4.375, 1.124, 8.169], [7.394, 0.29, 6.449], [3.365, 5.441, 1.426]]}}, "structure_relaxed_by_dft": {"cubic_cell_side_angstrom": 10.969, "positions_angstrom": {"Hf": [[6.509, 10.872, 2.794], [4.761, 9.969, 0.236], [0.444, 6.544, 10.356], [8.314, 1.269, 0.744], [1.225, 7.365, 3.705], [7.147, 2.727, 8.887], [9.227, 2.716, 5.449], [3.921, 3.778, 9.517], [3.493, 2.348, 1.954], [2.511, 6.484, 7.185], [4.394, 1.558, 4.935], [6.687, 3.613, 2.82], [10.38, 9.521, 6.411], [9.82, 9.234, 1.668], [5.684, 6.474, 9.394], [9.517, 5.721, 7.471], [2.416, 9.249, 8.904], [6.712, 7.182, 1.362], [1.652, 0.06, 0.505], [0.615, 3.463, 0.674], [8.582, 4.61, 0.07], [2.626, 9.623, 5.511], [1.04, 3.574, 7.79], [4.579, 7.818, 3.562], [0.815, 0.626, 3.624], [5.48, 8.168, 6.624]], "La": [[5.675, 4.684, 6.262], [8.668, 6.399, 4.212], [8.437, 8.609, 9.592]], "O": [[8.627, 1.466, 9.567], [7.356, 1.825, 2.488], [4.822, 2.448, 6.781], [0.657, 5.637, 7.404], [6.345, 0.587, 4.867], [2.607, 0.468, 4.445], [9.715, 6.705, 9.201], [8.271, 3.936, 4.199], [6.487, 0.118, 0.663], [4.84, 1.14, 2.926], [3.194, 2.871, 3.938], [7.322, 6.184, 10.562], [4.597, 6.501, 7.671], [5.649, 3.287, 4.442], [1.933, 4.174, 2.31], [1.252, 9.735, 7.194], [1.897, 7.34, 9.038], [7.892, 5.679, 6.323], [2.865, 4.597, 8.076], [8.128, 8.467, 0.893], [2.798, 9.324, 0.034], [9.642, 2.853, 0.973], [4.798, 6.678, 1.822], [3.793, 0.18, 6.54], [10.578, 2.023, 4.179], [10.31, 7.852, 3.096], [0.013, 1.76, 7.898], [0.601, 10.28, 2.049], [8.515, 10.623, 2.498], [2.786, 2.114, 8.625], [10.701, 8.219, 0.137], [5.856, 4.452, 8.736], [0.492, 5.512, 4.238], [8.581, 4.268, 9.009], [3.494, 8.571, 7.216], [9.649, 10.155, 8.231], [2.713, 8.741, 3.525], [0.481, 9.909, 4.738], [5.613, 8.172, 10.659], [9.167, 0.363, 5.879], [2.866, 3.524, 0.265], [5.202, 2.184, 9.56], [1.516, 1.682, 1.957], [1.527, 3.27, 5.85], [3.21, 5.281, 5.621], [7.685, 2.389, 6.818], [4.188, 10.374, 9.152], [9.776, 7.642, 6.372], [0.969, 10.433, 9.626], [3.562, 0.723, 0.659], [0.709, 4.294, 9.774], [1.713, 7.627, 5.612], [7.261, 3.055, 0.057], [4.205, 5.571, 10.533], [6.734, 7.747, 8.231], [2.969, 6.188, 3.302], [6.405, 0.593, 8.085], [5.405, 6.824, 5.168], [4.676, 9.266, 5.028], [0.594, 1.659, 10.584], [10.405, 5.268, 0.725], [6.913, 7.689, 3.292], [4.815, 3.945, 1.895], [10.093, 3.898, 6.714], [7.576, 5.322, 1.96], [1.929, 6.428, 0.795], [7.155, 9.421, 6.355], [9.605, 10.736, 0.086], [5.213, 9.353, 2.174]], "Ta": [[2.054, 4.389, 4.452], [10.401, 0.691, 9.275], [4.322, 1.092, 8.137], [7.344, 0.292, 6.437], [3.351, 5.412, 1.408]]}}, "run_times": ["melt and quench on the learned potential PET-MAD-S 1.6 (with VASP's single points, to correct its pressure), 6 runs (98 to 104 atoms): 5,066 to 7,711 s each on 4 vCPUs (AMD EPYC, Intel Xeon).", "r²SCAN+rVV10 relaxation in VASP, 6 runs (98 to 104 atoms): 325 to 2,796 s each on 16 vCPUs (AMD EPYC, Intel Xeon).", "r²SCAN response to a field in VASP, 4 runs (98 to 103 atoms): 1,797 to 2,887 s each on 16 vCPUs (AMD EPYC).", "r²SCAN+rVV10 force constants in VASP, 4 runs (98 to 103 atoms): 579 to 1,145 s each on 16 vCPUs (AMD EPYC, Intel Xeon).", "r²SCAN+rVV10 elastic constants in VASP, 6 runs (98 to 104 atoms): 930 to 1,733 s each on 16 vCPUs (AMD EPYC, Intel Xeon).", "HSE06 levels in VASP, 4 runs (98 to 103 atoms): 196 to 400 s each on 16 vCPUs (AMD EPYC, Intel Xeon).", "r²SCAN optical spectrum in VASP, 4 runs (98 to 103 atoms): 447 to 1,027 s each on 16 vCPUs (AMD EPYC, Intel Xeon)."]}